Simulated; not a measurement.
{"formula": "ScNiIr2", "space_group": "P4/mmm", "property": "orbital make-up of the electronic states", "method": {"name": "r²SCAN, with Löwdin's projections of the states", "program": "our DFT code", "known_error": "In our tests on 61 crystals, our DFT code and VASP agreed within 0.05 eV on a centre and 1 point on a share nine times in ten, but another choice of orbitals often changes a share by 10 to 60% of itself, and typically moves a centre by 0.1 eV, or by 0.3 for an early metal's d and 0.7 for a metal's p."}, "notes": ["Our DFT code projects the states on free atoms' orbitals, made orthogonal by Löwdin's method, and our own script averages over energy, so counts and shares are approximate.", "A shell's centre is the mean energy of the middle 80% of its filled states, over all its element's atoms, and its marks are the means around their 10% and 90% points. Its count includes its share of the bonds, so a formally empty shell has one too.", "Energies are from the Fermi level, and states are counted down to −12 eV, or −17 for Sc 3d. A shell may have gaps between its marks, so its centre is a mean and needn't be a level. Weight in a distant band can pull a mark far out, and the centre too.", "Densities of states are of both spins, and are converged to about 5%, except beside narrow peaks and in dips. Those at the Fermi level are averaged over about 0.1 eV, so beside a steep edge they take in its tail.", "The rest of the states lies in shells that aren't named, such as most elements' outer s, or in no orbital, as between the atoms. Most metals' empty p shells aren't projected on, so their neighbours' counts and shares take in part of that weight.", "The d shell of Sc is wide enough to take in part of the neighbours' states, so its weight in the filled states and at the Fermi level can be too high.", "These states are calculated without spin–orbit coupling, which would split Ir 5d."], "values": {"filled_shells": {"Sc 3d": {"electrons_per_atom": 2.0, "centre_eV": -2.82, "lower_mark_eV": -5.3, "upper_mark_eV": -0.5}, "Ni 3d": {"electrons_per_atom": 8.8, "centre_eV": -1.85, "lower_mark_eV": -3.8, "upper_mark_eV": -0.8}, "Ir 5d": {"electrons_per_atom": 8.0, "centre_eV": -2.94, "lower_mark_eV": -5.0, "upper_mark_eV": -0.8}}, "states_at_the_fermi_level_per_eV_per_atom": 0.76, "mean_states_per_eV_per_atom_in_ranges_from_the_fermi_level": {"−1.5 to 0 eV": 1.36, "−0.3 to 0 eV": 0.84, "0 to 0.3 eV": 0.79, "0 to 1.5 eV": 0.48}, "shares_at_the_fermi_level_percent": {"Ir 5d": 49, "Ni 3d": 18, "Sc 3d": 13, "the rest": 20}, "states_at_the_fermi_level_per_eV_per_atom_of_its_element": {"Sc 3d": 0.4, "Ni 3d": 0.57, "Ir 5d": 0.75}}, "structure": {"cell": {"a": 3.883, "c": 3.77}, "sites": [["Sc", "1a", 0, 0, 0], ["Ni", "1c", 0.5, 0.5, 0], ["Ir", "2e", 0, 0.5, 0.5]], "relaxed_in": "r²SCAN", "starting_structure": "a calculated one from the Alexandria database"}, "ground_state": {"method": "r²SCAN", "program": "our DFT code", "energy_above_hull_meV_per_atom": 72, "magnetic_order": "none"}, "notes_on_the_results": {"notes": ["Within 1.5 eV of the Fermi level the density of states, per eV and atom and averaged over about 0.1 eV, is highest (2.16) at the lower end of that range. Within 1.5 eV of the Fermi level it is lowest (0.089) at +1.40 eV."]}, "run_times": {"this_property": ["Our DFT code, r²SCAN single point with density of states (4 atoms, 810 k-points, 17×17×17 k-mesh for the density of states): 24 s on 4 vCPUs (Intel Xeon)."]}}